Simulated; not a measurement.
{"formula": "Ba3Zn4Si2", "space_group": "C2/m", "property": "relaxed structure and formation energy", "method": {"name": "r²SCAN", "program": "dft", "known_error": "On alloys and other crystals with few anions or none in our tests, it missed measured formation enthalpies by 0.05 eV per atom and volumes by 1.5% on average. Its competing phases and elements may have used any of our builds. Put on one zero, their energies agreed within 0.13 meV per atom in nine of ten, but about one magnetic run in fifty ended in another state."}, "notes": ["A learned potential took the relaxation's first steps, and DFT finished it. No distortion of lower symmetry was looked for, except any that an order of spins or orbitals brings, so the crystal may be unstable against one.", "The hull is built from a list of measured and predicted phases of these elements, in the same method. Most of those were relaxed by a learned potential and then loosely by DFT, which in a few left the potential's cell as it was.", "The states at the Fermi level are averaged over about 0.1 eV.", "A label such as Ba1 counts that element's sites, in the structure's order.", "The formation energy is relative to bcc Ba, hcp Zn and diamond Si.", "Our list of phases has no other structure of this formula, so none was compared."], "caution": "Some of these results are doubtful; see the notes after them.", "values": {"formation_energy_eV_per_atom": -0.366, "energy_above_hull_meV_per_atom": 30, "cohesive_energy_eV_per_atom": 2.74, "band_gap_eV": 0.0, "states_at_fermi_level_per_eV_per_atom": 0.49, "unenhanced_sommerfeld_coefficient_mJ_per_K2_per_mol_of_atoms": 1.16, "density_g_per_cm3": 4.91, "volume_Å3_per_atom": 27.39, "magnetic_order": "ferromagnetic", "kind_of_order_is_decided_in_this_method": false, "net_moment_μB_per_formula_unit": 0.66, "dimensions_of_bonding": 3, "is_polar": false, "nearest_neighbours_Å": {"Zn–Si": 2.48, "Ba–Si": 3.48, "Ba–Zn": 3.49}, "neighbours": {"Ba1": "8 Zn (2 at 3.50, 4 at 3.51 and 2 at 3.59 Å) and 4 Si at 3.54 Å", "Ba2": "4 Si (1 at 3.48, 1 at 3.53 and 2 at 3.54 Å) and 8 Zn at 3.49 to 3.71 Å", "Zn1": "2 Si at 2.48 Å (122° apart), 1 Zn at 2.75 Å and 6 Ba (2 at 3.49, 3 at 3.50 and 1 at 3.53 Å)", "Zn2": "1 Si at 2.49 Å, 2 Zn at 2.62 Å and 6 Ba at 3.51 to 3.71 Å", "Si": "3 Zn (2 at 2.48 and 1 at 2.49 Å) and 6 Ba (1 at 3.48, 1 at 3.53 and 4 at 3.54 Å)"}, "lowest_mixture_of_other_formulas": [{"formula": "BaZnSi", "space_group": "P6_3/mmc", "share_of_atoms": 0.5, "formation_energy_eV_per_atom": -0.468, "structure_is_from": "the Materials Project"}, {"formula": "BaZn5", "space_group": "Cmcm", "share_of_atoms": 0.333, "formation_energy_eV_per_atom": -0.26, "structure_is_from": "the Materials Project"}, {"formula": "Ba2Si", "space_group": "Pnma", "share_of_atoms": 0.167, "formation_energy_eV_per_atom": -0.448, "structure_is_from": "the Materials Project"}], "energy_above_that_mixture_meV_per_atom": 30}, "structure": {"cell": {"a": 12.464, "b": 4.342, "c": 9.163, "beta": 96}, "sites": [["Ba", "2a", 0, 0, 0], ["Ba", "4i", 0.3377, 0, 0.3395], ["Zn", "4i", 0.0595, 0, 0.3818], ["Zn", "4i", 0.2791, 0, 0.9341], ["Si", "4i", 0.3867, 0, 0.7201]], "relaxed_in": "r²SCAN", "before_relaxation": {"source": "a calculated one from the Alexandria database", "space_group": "C2/m", "cell": {"a": 12.515, "b": 4.394, "c": 9.193, "beta": 96.02}, "sites": [["Ba", "2a", 0, 0, 0], ["Ba", "4i", 0.3371, 0, 0.3403], ["Zn", "4i", 0.0584, 0, 0.3808], ["Zn", "4i", 0.2788, 0, 0.9329], ["Si", "4i", 0.3875, 0, 0.7198]]}}, "notes_on_the_results": {"notes": ["The relaxed crystal is itself among the listed phases, one from Alexandria.", "The magnetic order is undecided, since the lowest states are too close to rank with confidence. DFT often gives a metal weak moments that the real one lacks, so this one's may not be real."]}, "run_times": {"relaxation_and_ground_state": ["The learned potential PET-MAD, first guess at the structure, which DFT may not use (9 atoms): 15 s on 4 vCPUs (AMD EPYC).", "r²SCAN single point, 6 runs (9 atoms): from 10 s (128 k-points, light settings) to 34 s (128 k-points, spin-polarised, light settings) on 4 vCPUs (AMD EPYC), summing to 2.2 min.", "r²SCAN single point, 8 runs: from 9 s (9 atoms, 384 k-points) to 28 s (9 atoms, 384 k-points, spin-polarised) on 16 vCPUs (AMD EPYC), summing to 1.8 min.", "r²SCAN relaxation, 3 runs (9 atoms): from 11 s (162 k-points, 4 steps) to 23 s (162 k-points, spin-polarised, 7 steps) on 16 vCPUs (AMD EPYC), summing to 51 s.", "r²SCAN single point with band energies (9 atoms, 384 k-points, bands at 252 k-points, spin-polarised): 27 s on 16 vCPUs (AMD EPYC).", "Together these used 60 vCPU-minutes."]}}